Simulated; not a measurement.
{"film": "amorphous InGaZnO₄", "defect": "one added H", "method": "Plane-wave PAW DFT in VASP 6.6.1, with the potentials In_d, Ga_d_GW, Zn, O and H, at 450 eV, in a periodic amorphous cell of about 72 metal atoms, made self-consistent at the one k-point (¼, ¼, ¼). Each run begins with a rough one in PBEsol, which in a charged cell gives a BRMIX warning, as it starts from neutral atoms. Every run is a single point at a structure that r²SCAN relaxed in our DFT code, in a cell that a learned potential had quenched. A defect's structure is a minimum from a search about one site. It needn't be the lowest there, nor its charge the stable one. The cell has one defect for about 100 O, and a uniform background cancels any charge. Its O are matched to the perfect film's by the least movement, which also names any vacant site, and a distance from the defect is from the nearest of that site and its H. r²SCAN and LAK are meta-GGAs, and HSE06 is a screened hybrid. A shift is a core electron's binding energy, as XPS sees it, less its element's mean in the perfect cell. An initial-state shift has no hole, and is that of the depth of r²SCAN's 1s level, for the metals too. A shift with the hole comes from the cost in total energy of taking an electron from one atom's O 1s, In 3d, Ga 2p or Zn 2p shell and out of the cell, while the valence electrons relax, without spin, and the atoms and the other core electrons are held. That cost less the 1s level's depth is set against its mean over eight O, or two atoms of that metal, drawn at random from the perfect cell, and the difference is added to the initial-state shift. A defect's cell is aligned with the perfect one on the levels of the half of the atoms that lie furthest from the defect. The atoms described are any hydroxyl's O, the nearest metal to any H on metal and, where electrons are trapped, the nearby metal or pair of metals whose spheres gain most s electrons in r²SCAN. Beside an H, those must also match the metals that hold the electrons in our DFT code. If that leaves no O or no metal, the most changed one is added, which is that within 4 Å whose 1s level the defect moves most, up or down. In, Ga and Zn count as bonded to O within 2.65, 2.35 and 2.5 Å, and to H within 2.45, 2.2 and 2.25, and H to O within 1.3.", "film's_making": "The film is modelled by 8 cubic, periodic and stoichiometric cells of 168 atoms, with no surface and no hydrogen of their own. A learned potential cooled each from a melt, at 10 K/ps from 1,900 to 700 K, at no pressure. r²SCAN relaxed the cells to zero pressure, though a cube keeps a shear stress of about 1 GPa, and aged them: it put a vacancy (neutral, and +2) or a proton at each O, or a hydride beside each metal atom, relaxed, undid that and relaxed again, and kept any form that was over 0.04 eV lower with no O–O or metal–metal bond. A wider search can still find lower ones. A sputtered or ALD film isn't made so, and its structure may differ.", "known_errors": "An initial-state shift can have the wrong sign beside a defect: in our first 450 or so defects, r²SCAN's hole added 0.4 to 1.0 eV at a hydroxyl, and took 0.3 to 1.0 eV from a metal with trapped electrons, 0.2 ± 0.1 from a hydride's metal and 0.1 ± 0.2 from an O beside a vacancy. Beside a charged defect that was alone, with no free carriers, the shifts would be roughly 0.2 eV higher for each positive charge and lower for each negative one, which can be 100% of them, and that isn't added. The few drawn atoms leave the zero of the shifts with a hole unsure by about 0.04 eV, or 8% of a shift of 0.5 eV. In five defects' cells, a cutoff of 600 eV or four k-points moved r²SCAN's shifts by at most 0.01 eV, or 2% of their mean size. Between gases, such shifts were within about 5% of those of PySCF with all electrons, though each metal had only two or three gases. No larger cell was tried, and no second code has repeated a film.", "lab_check": "Against hydroxyls' measured O 1s shifts in eight crystalline hydroxides and oxyhydroxides, r²SCAN's were 14% (0.16 eV) off on average, mostly too small, which passes our bar of 25%. LAK's and HSE06's were 12% off. In amorphous InGaZnO₄, ZnGa₂O₄ and ZnAl₂O₄, seven separations of O 1s from a metal's line, less the same in that metal's own oxide, were 92% (0.23 eV) off in r²SCAN, which misses that bar, though the sources themselves scatter by 0.1 to 0.3 eV. The shifts of metal–metal bonds in GaSe and InSe had the right sign and were 33% too small, but are too few for a test. No shift at a vacancy or a hydride was checked.", "series": "XPS shifts: added H atoms in amorphous InGaZnO₄", "cell": {"name": "cell 8, site 160, from a later search", "atoms_with_no_defect": "In24 Ga24 Zn24 O96", "side_Å": 12.92, "film's_density_g/cm³": 5.84}, "charge": "+1", "hydrogen_is": "a hydroxyl", "atoms_within_4_Å_of_the_defect_or_described_below,_by_their_numbers_in_this_cell,_xyz_in_Å": "H 168: 0.00 0.00 0.00; O 82: -0.11 -0.20 0.97; O 165: 0.44 0.29 -1.56; Zn 62: 2.34 -0.23 -1.01; In 9: -2.02 -1.16 1.08; O 141: -1.43 -1.96 -0.87; Ga 42: -0.04 -1.38 -2.20; In 19: 1.67 -0.08 2.07; Zn 57: 0.50 2.18 -1.72; O 133: 1.51 -2.07 -1.32; O 160: -2.93 0.60 0.37; O 111: 3.36 0.37 0.60; In 17: 0.57 3.22 1.05; O 110: 2.06 2.76 -0.51; O 149: -0.71 3.33 -0.73; O 105: -1.23 2.55 2.08; O 79: 1.74 2.03 2.30; Zn 53: -2.34 2.77 0.37; O 158: 2.47 -2.04 1.85; O 164: 0.27 -0.31 3.71; Zn 64: 2.20 -3.07 0.27; Zn 54: -0.69 1.37 3.59; Zn 58: -3.58 0.97 -1.33", "about_this_form": ["The film doesn't go back once this defect is undone, so its changes include a lasting rearrangement."], "atoms": [{"line": "O 1s of atom 82", "is": "a hydroxyl's O", "neighbours_(and_how_many_O_each_metal_has)": "In at 2.10 Å (6 O), In at 2.14 Å (5 O); H at 0.995 Å", "from_the_defect_Å": 1.0, "in_the_perfect_film": "Ga at 1.87 Å (4 O), In at 2.09 Å (6 O), In at 2.22 Å (6 O)", "moved_from_there_Å": 0.31, "initial-state_shift_in_r²SCAN_eV": -0.05, "of_which_the_change_from_the_perfect_film_eV": 0.51, "shift_with_the_hole_eV": {"r²SCAN": 0.44, "LAK": 0.58, "HSE06": 0.42}}, {"line": "Zn 2p of atom 58", "is": "the most changed metal within 4 Å", "neighbours": "O at 1.83, 1.86 and 1.97 Å; nearest metal Zn at 2.76 Å", "from_the_defect_Å": 3.94, "in_the_perfect_film": "O at 1.92, 1.95, 2.02 and 2.13 Å; nearest metal Zn at 2.66 Å", "moved_from_there_Å": 0.82, "initial-state_shift_in_r²SCAN_eV": 0.78, "of_which_the_change_from_the_perfect_film_eV": 0.82, "shift_with_the_hole_eV": {"r²SCAN": 0.66, "LAK": 0.65, "HSE06": 0.7}}], "other_atoms_within_4_Å": {"columns": "the atom (and its neighbours), its distance from the defect in Å, its initial-state shift in r²SCAN, and the change in that from the perfect film, in eV", "rows": ["O 165 (GaZn2) 1.65 -0.42 -0.08", "Zn 62 (4 O, was 3 O) 2.56 0.20 -0.71", "In 9 (5 O, was 6 O) 2.57 0.11 0.22", "O 141 (InGa2) 2.58 -0.33 -0.09", "Ga 42 (5 O, was 4 O) 2.59 0.02 0.38", "In 19 (6 O) 2.66 -0.35 -0.07", "Zn 57 (4 O) 2.82 -0.24 -0.19", "O 133 (GaZn3) 2.88 -0.10 -0.57", "O 160 (InZn3) 3.02 0.12 0.44", "O 111 (In2Zn2) 3.44 0.17 -0.08", "In 17 (5 O) 3.44 0.06 -0.01", "O 110 (In3Zn) 3.48 -0.38 -0.21", "O 149 (InZn3) 3.48 0.33 0.23", "O 105 (InGaZn2) 3.51 0.21 0.05", "O 79 (In3) 3.53 -0.30 -0.06", "Zn 53 (5 O) 3.64 0.05 0.07", "O 158 (InGaZn) 3.70 -0.22 0.00", "O 164 (In3Zn) 3.73 -0.04 -0.02", "Zn 64 (4 O) 3.78 -0.41 -0.35", "Zn 54 (4 O) 3.90 0.04 -0.03"]}, "initial-state_shifts_in_r²SCAN_of_the_cell's_95_O_other_than_a_hydroxyl's": {"mean_change_from_the_perfect_film_of_the_11_within_4_Å_eV": -0.03, "greatest_eV": {"here": 0.97, "at_the_same_sites_in_the_perfect_film": 0.99}, "number_over_+0.8_eV": {"here": 1, "at_the_same_sites_in_the_perfect_film": 1}}, "rough_addition_to_the_shifts_beside_the_defect_if_it_were_alone,_with_no_background_or_free_carriers,_as_a_point_charge_in_the_film's_calculated_static_permittivity_eV": 0.2, "mean_seconds_for_one_hole_on_16_vCPUs,_with_the_last_two_starting_from_r²SCAN's_orbitals": {"the start in PBEsol": 258, "r²SCAN": 464, "LAK": 524, "HSE06": 2516}, "run_times": ["r²SCAN ground state, with core levels and field gradients, in VASP, 2 runs (168 to 169 atoms): 492 to 774 s each on 16 vCPUs (AMD EPYC, Intel Xeon).", "single points with a core hole in r²SCAN, then LAK, then HSE06, in VASP, 2 runs (169 atoms): 3,638 to 3,888 s each on 16 vCPUs (AMD EPYC).", "LAK ground state, with core levels and field gradients, in VASP (169 atoms): 932 s on 16 vCPUs (AMD EPYC).", "HSE06 ground state, with core levels and field gradients, in VASP (169 atoms): 2,806 s on 16 vCPUs (AMD EPYC)."]}